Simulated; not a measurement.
{"formula": "Mg1.762Mn0.238Si", "space_group": "Fm-3m", "property": "random alloy", "of": {"alloy": "(Mg1-xMnx)2Si", "x": 0.119}, "method": {"name": "r²SCAN on a special quasirandom cell of 63 atoms, at 0 K and without the entropy of mixing; the gap is HSE06's without spin–orbit coupling, from that cell's highest filled level to its lowest empty one", "program": "The DFT code, and icet 4.0 for the arrangement", "known_error": "We have no test on such magnets, and in our tests on 44 magnetic insulators of 3d metals HSE06 missed the measured gap by 0.7 eV on average."}, "notes": ["The gap is that of one small arrangement, whose outermost levels may lie on a few atoms, so it can differ in a larger cell.", "HSE06 can hold up the moments of an open d shell, and open a false gap in a compound that is really a metal, or make a real gap far too wide.", "r²SCAN can choose the wrong magnetic order for an end member, or give one to a crystal that really has none.", "The distances are means over each shared site's 4 nearest atoms.", "The formation energy is relative to hcp Mg, antiferromagnetic δ-Mn (lower in r²SCAN than its usual form) and diamond Si."], "values": {"band_gap_eV": 0.46, "mixing_energy_meV_per_atom": 21.0, "interaction_parameter_eV_per_shared_site": 0.3, "formation_energy_eV_per_atom": -0.174, "net_spin_moment_μB_per_atom": null, "mean_sizes_of_spin_moments_in_atomic_spheres_μB": {"Mn": 4.1}, "density_g_per_cm3": 2.24, "volume_Å3_per_atom": 20.72, "volume_above_vegards_law_percent": 0.5, "mean_nearest_neighbour_distances_Å": {"Mg–Si": 2.73, "Mn–Si": 2.67}}, "structure": {"cell": {"a": 6.288}, "sites": [[{"Mg": 0.881, "Mn": 0.119}, "8c", 0.25, 0.25, 0.25], ["Si", "4a", 0, 0, 0]], "relaxed_in": "r²SCAN", "starting_structure": "one between the relaxed Mg2Si and Mn2Si, both begun in the structure of Mg2Si, which is a measured one from the Crystallography Open Database"}, "ground_state": {"method": "r²SCAN", "program": "dft", "energy_above_hull_meV_per_atom": 48}, "notes_on_the_results": {"notes": ["Among measured and predicted phases the hull is of Mg2Si (Fm-3m), Mn5Si3 (P6_3/mcm) and Mg, and lies 27 meV per atom below the end members in this structure, from which the mixing energy is taken.", "The cell's spins were started in the antiferromagnetic order that was found for Mn2Si. No other start was tried, so a lower state may exist, and a real alloy's spins may be disordered. The mixing energy is taken from each end member's own lowest state, which for Mg2Si has no moments.", "The cell's net moment of 0.08 μB per atom doesn't count as a value, since it depends on how this one arrangement shares the atoms between the two directions of spin.", "The structure is the supercell's average, in Mg2Si's symmetry, and the atoms lie up to 0.14 Å from its sites. A learned potential took the relaxation's first steps, and DFT finished it."]}, "run_times": {"this_property": ["r²SCAN single point, 2 runs (3 atoms): 4 s (5×5×5 k-mesh, spin-polarised) and 4 s (9×9×9 k-mesh) on 4 vCPUs (Intel Xeon).", "r²SCAN relaxation (3 atoms, 7×7×7 k-mesh, 4 steps): 5 s on 4 vCPUs (Intel Xeon).", "r²SCAN single point with band energies, 4 runs (3 atoms, 7×7×7 k-mesh): from 2 s (bands at 8 k-points) to 6 s (bands at 17 k-points) on 4 vCPUs (Intel Xeon), summing to 16 s.", "The learned potential PET-OMat, first guess at the structure, which DFT may not use (3 atoms): 11 s on 4 vCPUs (AMD EPYC).", "r²SCAN single point, 24 runs: from 3 s (3 atoms, 9×9×9 k-mesh, light settings) to 11 s (12 atoms, 256 k-points, spin-polarised, light settings) on 4 vCPUs (Intel Xeon), summing to 2.2 min.", "r²SCAN single point (63 atoms, 80 k-points, spin-polarised): 7.4 min on 16 vCPUs (Intel Xeon).", "r²SCAN relaxation, 6 runs (spin-polarised): from 5 s (3 atoms, 7×7×7 k-mesh, 4 steps) to 11 s (3 atoms, 1,024 k-points, 6 steps) on 4 vCPUs (Intel Xeon), summing to 44 s.", "r²SCAN relaxation, 5 runs (spin-polarised): from 5 s (3 atoms, 17×17×17 k-mesh, 5 steps) to 6.3 min (63 atoms, 36 k-points, 4 steps) on 16 vCPUs, summing to 6.7 min.", "r²SCAN single point with band energies, 3 runs (3 atoms, 16×16×16 k-mesh, spin-polarised): from 11 s (bands at 25 k-points) to 14 s (bands at 145 k-points) on 4 vCPUs (Intel Xeon), summing to 38 s.", "r²SCAN single point with band energies, 4 runs (63 atoms, 80 k-points, spin-polarised): from 5.2 min (bands at 82 k-points) to 11 min (bands at 96 k-points) on 16 vCPUs, summing to 30 min.", "The learned potential PET-OMat, relaxations of the shaken end members, with the choice of their supercell (63 atoms): 28 s on 4 vCPUs (Intel Xeon).", "icet and the learned potential PET-OMat, search for a special quasirandom structure, and its relaxation to start DFT from (63 atoms): 18 s on 4 vCPUs (Intel Xeon).", "HSE06 single point with band energies, 2 runs (63 atoms, 4 k-points, spin-polarised): 3.3 min (bands at 3 k-points) and 9.2 min (bands at 14 k-points) on 32 vCPUs (Intel Xeon).", "HSE06 single point (63 atoms, 4 k-points, spin-polarised): 44 s on 32 vCPUs (AMD EPYC).", "Together these used 19 vCPU-hours.", "Its runs, timed or not, include those on its pure end members."]}}